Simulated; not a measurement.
{"formula": "MnFeAl4", "space_group": "P4/mmm", "property": "relaxed structure and formation energy", "method": {"name": "r²SCAN", "program": "dft", "known_error": "On magnetic metals in our tests, it missed measured formation enthalpies by 0.08 eV per atom and volumes by 2% on average. Its competing phases and elements may have used one too. Put on one zero, their energies agreed within 0.13 meV per atom in nine of ten, but about one magnetic run in fifty ended in another state."}, "notes": ["A learned potential took the relaxation's first steps, and DFT finished it. No distortion of lower symmetry was looked for, except any that an order of spins or orbitals brings, so the crystal may be unstable against one.", "The hull is built from a list of measured and predicted phases of these elements, in the same method. Most of those were relaxed by a learned potential and then loosely by DFT, which in a few left the potential's cell as it was.", "In our tests the cohesive energies of 22 transition metals missed by 0.4 eV per atom on average, and a compound carries its elements' errors in proportion.", "The states at the Fermi level are averaged over about 0.1 eV.", "A label such as Al1 counts that element's sites, in the structure's order.", "The formation energy is relative to antiferromagnetic δ-Mn (lower in r²SCAN than its usual form), ferromagnetic bcc Fe and fcc Al.", "Our list of phases has no other structure of this formula, so none was compared.", "r²SCAN puts the magnetic metals Cr, Fe and Co too low in energy beside many of their compounds, so one that has been made can seem unstable, most of all where that element is among its competing phases. In our tests, the formation energies of CoSb, Co₂P, Zr₂Co, HfCo₂, FeGe, FeSi and Cr₃Si lay about 0.1 to 0.2 eV per atom above measured ones, but those of Pt's alloys with Cr or Fe (CrPt₃, FePt, FePt₃ and Fe₃Pt) lay about as far below.", "r²SCAN can give a metal moments that are too large, or that the real one lacks, and can choose the wrong order."], "structure": {"cell": {"a": 3.03, "c": 8.708}, "sites": [["Mn", "1a", 0, 0, 0], ["Fe", "1d", 0.5, 0.5, 0.5], ["Al", "2g", 0, 0, 0.3519], ["Al", "2h", 0.5, 0.5, 0.1649]], "relaxed_in": "r²SCAN", "before_relaxation": {"source": "a calculated one from the Open Quantum Materials Database", "space_group": "P4/mmm", "cell": {"a": 3.016, "c": 8.557}, "sites": [["Mn", "1a", 0, 0, 0], ["Fe", "1d", 0.5, 0.5, 0.5], ["Al", "2g", 0, 0, 0.3485], ["Al", "2h", 0.5, 0.5, 0.1557]]}}, "values": {"formation_energy_eV_per_atom": -0.225, "energy_above_hull_meV_per_atom": 35, "cohesive_energy_eV_per_atom": 3.93, "band_gap_eV": 0.0, "states_at_fermi_level_per_eV_per_atom": 0.21, "unenhanced_sommerfeld_coefficient_mJ_per_K2_per_mol_of_atoms": 0.49, "density_g_per_cm3": 4.54, "volume_Å3_per_atom": 13.33, "magnetic_order": "antiferromagnetic", "kind_of_order_is_decided_in_this_method": true, "net_moment_μB_per_formula_unit": 0.0, "dimensions_of_bonding": 3, "is_polar": false, "nearest_neighbours_Å": {"Fe–Al": 2.5, "Mn–Al": 2.58}, "neighbours": {"Mn": "10 Al (8 at 2.58 and 2 at 3.06 Å) and 4 Mn at 3.03 Å", "Fe": "10 Al (8 at 2.50 and 2 at 2.92 Å)", "Al1": "4 Fe at 2.50 Å, 9 Al (1 at 2.58, 4 at 2.69 and 4 at 3.03 Å) and 1 Mn at 3.06 Å", "Al2": "4 Mn at 2.58 Å, 9 Al (4 at 2.69, 1 at 2.87 and 4 at 3.03 Å) and 1 Fe at 2.92 Å"}, "shortest_distances_of_other_pairs_Å": {"Fe–Fe": 3.03}, "lowest_mixture_of_other_formulas": [{"formula": "Mn3Al5", "space_group": "I4/mmm", "share_of_atoms": 0.444, "formation_energy_eV_per_atom": -0.283, "structure_is_from": "Alexandria"}, {"formula": "FeAl2", "space_group": "I4/mmm", "share_of_atoms": 0.367, "formation_energy_eV_per_atom": -0.251, "structure_is_by_analogy": true}, {"formula": "Fe4Al13", "space_group": "C2/m", "share_of_atoms": 0.189, "formation_energy_eV_per_atom": -0.221, "structure_is_from": "the Materials Project"}], "energy_above_that_mixture_meV_per_atom": 35}, "notes_on_the_results": {"notes": ["The relaxed crystal is itself among the listed phases, one from OQMD.", "It has no gap, as the valence and conduction bands overlap, by at least 0.47 eV."]}, "run_times": {"relaxation_and_ground_state": ["The learned potential PET-OMat, first guess at the structure, which DFT may not use (6 atoms): 10 s on 4 vCPUs (Intel Xeon).", "r²SCAN single point, 28 runs: from 6 s (6 atoms, 128 k-points, spin-polarised) to 86 s (24 atoms, 256 k-points, spin-polarised) on 4 vCPUs, summing to 9.6 min.", "r²SCAN single point (24 atoms, 256 k-points, spin-polarised): 16 s on 16 vCPUs (AMD EPYC).", "r²SCAN relaxation, 5 runs: from 9 s (6 atoms, 432 k-points, 7 steps) to 83 s (12 atoms, 216 k-points, spin-polarised, 9 steps) on 4 vCPUs, summing to 2.5 min.", "r²SCAN relaxation, 2 runs (24 atoms, spin-polarised): 14 s (144 k-points, 6 steps) and 28 s (256 k-points, 5 steps) on 16 vCPUs (AMD EPYC).", "r²SCAN single point with band energies, 2 runs (24 atoms, 256 k-points, spin-polarised): 37 s (bands at 14 k-points) and 2.6 min (bands at 100 k-points) on 4 vCPUs (Intel Xeon).", "r²SCAN single point with band energies (24 atoms, 256 k-points, bands at 243 k-points, spin-polarised): 44 s on 16 vCPUs (Intel Xeon).", "r²SCAN single point with band energies (24 atoms, 256 k-points, bands at 33 k-points, spin-polarised): 4 s on one H100 GPU.", "Together these used 89 vCPU-minutes and 4 s of an H100."]}}